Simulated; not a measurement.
{"formula": "C6H10BF4N3O2", "space_group": "P2_1", "property": "refractive index and optical absorption", "method": {"name": "r²SCAN+rVV10 by independent particles, moved to HSE06's gap, without excitons, local fields, phonons or spin–orbit coupling", "program": "dft", "known_error": "In our tests on three crystals of molecules or rare-gas atoms the refractive index was 6 to 9% too high, partly because their relaxed cells are denser than the measured ones."}, "notes": ["Local fields, which are strong in a molecule or a molecular ion, would lower the index most along its bonds, and can halve the birefringence, though they hardly changed a carbonate's.", "The onsets rest on HSE06's gap, which is too narrow in such crystals, and leave out excitons, which lower a real edge and so take back much of that error, or reverse it. In our two tests, that gap lay 0.3 and 0.4 eV above the measured edge of absorption.", "Coordinates of k are in the reciprocal axes of the conventional cell.", "The remaining notes are on the crystal's structure and ground state.", "In a crystal of molecules, the gap in r²SCAN+rVV10 was typically 35 to 45% narrower than by G₀W₀ in our tests."], "values": {"refractive_index_at_long_wavelengths": 1.6, "electronic_permittivity": 2.56, "refractive_index_at_589_nm": 1.62, "refractive_index_at_589_nm_by_polarisation": {"at 26° from c": 1.55, "along b": 1.63, "at 28° from a": 1.67}, "birefringence_at_long_wavelengths": 0.108, "birefringence_at_589_nm": 0.115, "abbe_number": 50, "onset_of_direct_absorption_at_1_per_μm_eV": 5.97, "onset_above_band_gap_eV": 0.0, "onset_of_direct_absorption_at_10_per_μm_eV": 6.04, "direct_absorption_at_589_nm_per_μm": 0, "efficiency_of_an_ideal_solar_cell_0.5_μm_thick_by_direct_absorption_percent": 0.0}, "structure": {"cell": {"a": 4.881, "b": 8.984, "c": 9.878, "beta": 91.15}, "sites": [["C", "2a", 0.0709, 0, 0.4722], ["C", "2a", 0.2, 0.1314, 0.5475], ["C", "2a", 0.2597, 0.0861, 0.6945], ["C", "2a", 0.3704, 0.2101, 0.7779], ["C", "2a", 0.4027, 0.7179, 0.1397], ["C", "2a", 0.4003, 0.439, 0.8597], ["H", "2a", 0.0542, 0.2231, 0.5443], ["H", "2a", 0.0679, 0.045, 0.735], ["H", "2a", 0.0775, 0.3805, 0.7253], ["H", "2a", 0.2421, 0.9005, 0.0257], ["H", "2a", 0.2524, 0.6349, 0.112], ["H", "2a", 0.4158, 0.2094, 0.3819], ["H", "2a", 0.3606, 0.555, 0.8772], ["H", "2a", 0.4044, -0.0067, 0.6996], ["H", "2a", 0.3928, 0.6037, 0.5106], ["H", "2a", 0.479, 0.7815, 0.4714], ["B", "2a", 0.1152, 0.2541, 0.1619], ["O", "2a", 0.1705, 0.4699, 0.4954], ["O", "2a", 0.2086, 0.9297, 0.387], ["N", "2a", 0.2502, 0.3492, 0.781], ["N", "2a", 0.3906, 0.8608, 0.0902], ["N", "2a", 0.4525, 0.1853, 0.4823], ["F", "2a", 0.0389, 0.3898, 0.0996], ["F", "2a", 0.0451, 0.7273, 0.7254], ["F", "2a", 0.082, 0.1392, 0.0674], ["F", "2a", 0.3922, 0.2641, 0.2029]], "relaxed_in": "r²SCAN+rVV10", "starting_structure": "a measured one from the Crystallography Open Database"}, "ground_state": {"method": "r²SCAN+rVV10", "program": "dft", "energy_above_hull_meV_per_atom": 120, "magnetic_order": "none"}, "notes_on_the_results": {"notes": ["Every transition is moved up by 1.04 eV, which makes the least direct gap 5.97 eV, as in HSE06. That is also its band gap.", "The transition across r²SCAN+rVV10's least direct gap, at the zone-boundary point k = (0.5, 0, −0.5), is weak: its Kane energy 2|p|²/m is 0.97 eV, as a mean over polarisations. That is summed over the 2 transitions within about 0.03 eV of the lowest. The first transition at that point whose mean Kane energy is 1 eV or more lies 0.60 eV higher. But absorption is strong just above that gap, so the transition across the least direct gap doesn't describe the edge.", "Some polarisation reaches 1 per μm at 5.97 eV, and at 6.08 eV all of them do, a spread of 0.10 eV. The first polarisation lies at 26° from c and the last at 22° from a, 87° apart.", "Up to 13 eV, the mean ε₂, smoothed by 0.1 eV, has 7 peaks, of which the lowest in energy and the most prominent are 1.7 at 6.2 eV, 2.2 at 6.7 eV, 1.6 at 7.7 eV and 2.1 at 8.2 eV.", "The remaining notes are on the crystal's structure and ground state.", "Its volume ends 7% smaller than in the measured structure from which it began. The calculation leaves out thermal and zero-point expansion."]}, "run_times": {"this_property": ["HSE06 single point with band energies (52 atoms, 16 k-points, bands at 5 k-points): 32 s on 16 vCPUs (AMD EPYC).", "r²SCAN+rVV10 single point with independent-particle optics (52 atoms, 54 k-points, 206 bands, k·p interpolation between the k-points): 57 s on 16 vCPUs (AMD EPYC).", "r²SCAN+rVV10 single point with independent-particle optics (52 atoms, 54 k-points, 1 k-point for the optics, 80 empty bands): 33 s on 16 vCPUs (AMD EPYC).", "Together these used 33 vCPU-minutes."]}}